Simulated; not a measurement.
{"formula": "Ca2Rh5B2Bi", "space_group": "P4/mbm", "property": "orbital make-up of the electronic states", "method": {"name": "r²SCAN, with Löwdin's projections of the states", "program": "our DFT code", "known_error": "In our tests on 61 crystals, our DFT code and VASP agreed within 0.05 eV on a centre and 1 point on a share nine times in ten, but another choice of orbitals often changes a share by 10 to 60% of itself, and typically moves a centre by 0.1 eV, or by 0.3 for an early metal's d and 0.7 for a metal's p."}, "notes": ["Our DFT code projects the states on free atoms' orbitals, made orthogonal by Löwdin's method, and our own script averages over energy, so counts and shares are approximate.", "A shell's centre is the mean energy of the middle 80% of its filled states, over all its element's atoms, and its marks are the means around their 10% and 90% points. Its count includes its share of the bonds, so a formally empty shell has one too.", "Energies are from the Fermi level, and states are counted down to −12 eV, or −17 for B 2p, Bi 6s and Bi 6p. A shell may have gaps between its marks, so its centre is a mean and needn't be a level. Weight in a distant band can pull a mark far out, and the centre too.", "Densities of states are of both spins, and are converged to about 5%, except beside narrow peaks and in dips. Those at the Fermi level are averaged over about 0.1 eV, so beside a steep edge they take in its tail.", "The rest of the states lies in shells that aren't named, such as most elements' outer s, or in no orbital, as between the atoms. Most metals' empty p shells aren't projected on, so their neighbours' counts and shares take in part of that weight.", "The empty d shell of Ca is projected on for the shares, and not for the counts.", "The d shell of Ca is wide enough to take in part of the neighbours' states, so its weight at the Fermi level can be too high.", "These states are calculated without spin–orbit coupling, which would split Bi 6p."], "structure": {"cell": {"a": 9.767, "c": 3.171}, "sites": [["Ca", "4g", 0.1763, 0.6763, 0], ["Rh", "2c", 0, 0.5, 0.5], ["Rh", "8j", 0.0707, 0.2319, 0.5], ["B", "4g", 0.3803, 0.8803, 0], ["Bi", "2a", 0, 0, 0]], "relaxed_in": "r²SCAN", "starting_structure": "a calculated one from the Alexandria database"}, "values": {"filled_shells": {"Rh 4d": {"electrons_per_atom": 8.4, "centre_eV": -2.6, "lower_mark_eV": -4.9, "upper_mark_eV": -1.1}, "B 2p": {"electrons_per_atom": 2.4, "centre_eV": -3.96, "lower_mark_eV": -5.7, "upper_mark_eV": -1.1}, "Bi 6s": {"electrons_per_atom": 1.7, "centre_eV": -11.79, "lower_mark_eV": -13.1, "upper_mark_eV": -6.6}, "Bi 6p": {"electrons_per_atom": 3.4, "centre_eV": -4.0, "lower_mark_eV": -6.2, "upper_mark_eV": -1.1}}, "states_at_the_fermi_level_per_eV_per_atom": 0.41, "mean_states_per_eV_per_atom_in_ranges_from_the_fermi_level": {"−1.5 to 0 eV": 0.76, "−0.3 to 0 eV": 0.45, "0 to 0.3 eV": 0.33, "0 to 1.5 eV": 0.3}, "shares_at_the_fermi_level_percent": {"Rh 4d": 67, "Bi 6p": 8, "B 2p": 8, "Ca 3d": 5, "Bi 6s": 3, "the rest": 9}, "states_at_the_fermi_level_per_eV_per_atom_of_its_element": {"Ca 3d": 0.1, "Rh 4d": 0.56, "B 2p": 0.16, "Bi 6s": 0.11, "Bi 6p": 0.34}}, "ground_state": {"method": "r²SCAN", "program": "our DFT code", "energy_above_hull_meV_per_atom": 51, "magnetic_order": "none"}, "notes_on_the_results": {"notes": ["Within 1.5 eV of the Fermi level the density of states, per eV and atom and averaged over about 0.1 eV, is highest (1.81) at the lower end of that range. Within 1.5 eV of the Fermi level it is lowest (0.24) at +0.95 eV."]}, "run_times": {"this_property": ["Our DFT code, r²SCAN single point with density of states, 2 runs (20 atoms, 176 k-points, 1,029-point k-mesh for the density of states): 27 to 48 s each on 16 vCPUs.", "Of these, the runs added for the analysis of the shells (methods run: r²SCAN) used 7.2 vCPU-minutes.", "Of these, the runs added for the analysis of the Fermi level (methods run: r²SCAN) used 13 vCPU-minutes.", "A calculation may also rest on runs that weren't added for it."]}}